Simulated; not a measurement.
{"formula": "Cr3AlB4", "space_group": "Pmmm", "property": "thermal expansion", "method": {"name": "the quasi-harmonic approximation to first order (Grüneisen's relation), by finite displacements in r²SCAN", "program": "The DFT code for the forces and stresses, with our own scripts for the phonons and their sums", "known_error": "In our test of r²SCAN on 24 metals, mostly elements, the mean coefficient near 300 K was typically 10% from the measured one, and nine in ten were within 27%, while along an axis r²SCAN and PBEsol differed by up to 7 × 10⁻⁶/K in seven metals, and by 17 in a layered one."}, "notes": ["The phonons are frozen waves at 4 special wavevectors, in supercells of up to 48 atoms, with the crystal pulled and pushed by up to 0.8%.", "The modes and the stiffness are kept as at 0 K, so above 300 K a real crystal's coefficient usually rises further than these do.", "The full quasi-harmonic approximation, which lets the crystal soften as it swells and here, as a simplification, takes each frequency as a straight line in the strain, is no surer than the first order.", "The listed modes are at the volume of 0 K, and their Grüneisen parameters are for pressure from all sides. A single mode's is less sure than a group's, above all at a low frequency.", "In a metal the axes are much less sure than their mean.", "Left out are defects, melting and other changes of phase, and any anharmonicity beyond the modes' shift with strain.", "The spins are held in their order of 0 K at every temperature, so the change of volume as that order is lost, as in Invar, is left out too, as is their heat capacity.", "Heat's excitation of an ion's low-lying d or f levels isn't calculated, so where such levels are unequally filled the axes can be far off.", "In our test of r²SCAN on magnetic metals, the mean coefficient was 1% too high for Fe, 18% too high for Co, 19% too low for Ni (against values from memory), and 2.4 times the measured one for Cr, which is near its Néel point.", "A mean coefficient is over the directions, and at one temperature unless a range is named. The bulk moduli are Reuss's bound. Those at 0 and 300 K are the static lattice's at those temperatures' volumes, so they have only the softening that comes from swelling. The modes are grouped by frequency, and their Grüneisen parameters are weighted by heat capacity. Those, the thermal pressures and any compliances are at the volume of 0 K with zero-point motion, and the mean coefficient is the thermal pressure over three times the modulus there.", "Wavevectors q are in the reciprocal axes of the conventional cell.", "The remaining notes are on the crystal's structure and ground state.", "r²SCAN can give a metal moments that are too large, or that the real one lacks, and can choose the wrong order."], "caution": "The crystal's structure or ground state is in some doubt; see the notes after the results.", "values": {"mean_linear_expansion_at_300_K_1e-6_per_K": 6.4, "expansion_by_axis_at_300_K_1e-6_per_K": {"a": 6.8, "b": 5.7, "c": 6.9}, "thermal_pressure_by_axis_at_300_K_MPa_per_K": {"a": 3.8, "b": 4.2, "c": 4.2}, "compliances_at_0_K_per_TPa": {"S11": 2.57, "S22": 1.99, "S33": 2.32, "S12": -0.32, "S13": -0.42, "S23": -0.33}, "mean_linear_expansion_by_temperature_1e-6_per_K": {"100 K": 1.7, "200 K": 4.6, "300 K": 6.4, "400 K": 7.4, "500 K": 8.0, "700 K": 8.6, "1000 K": 8.8, "1300 K": 8.8}, "mean_linear_expansion_from_300_to_1000_K_1e-6_per_K": 8.2, "fully_quasi_harmonic_expansion_at_300_K_1e-6_per_K": 6.6, "electrons_part_of_expansion_1e-6_per_K": -0.1, "mean_gruneisen_parameter_at_300_K": 1.27, "mean_frequency_by_half_of_the_modes_cm-1": {"lower": 273, "upper": 659}, "gruneisen_parameter_by_half_of_the_modes": {"lower": 1.4, "upper": 1.2}, "part_of_mean_expansion_by_half_of_the_modes_1e-6_per_K": {"lower": 4.4, "upper": 2.2}, "thermal_pressure_at_300_K_MPa_per_K": 4.1, "zero_point_swelling_percent_of_volume": 0.94, "volume_at_300_K_Å3_per_atom": 8.83, "density_at_300_K_g_per_cm3": 5.31, "static_bulk_modulus_GPa": 219, "bulk_modulus_at_0_K_GPa": 210, "bulk_modulus_at_300_K_GPa": 208, "heat_capacity_at_constant_pressure_at_300_K_J_per_K_mol_atoms": 17.0, "specific_heat_at_300_K_J_per_g_K": 0.602, "electrons_part_of_heat_capacity_J_per_K_mol_atoms": 0.2, "calculated_wavevectors": [{"at": "q = (0, 1/6, 1/2)", "percent_of_zone": 22.2, "modes_as_cm-1_and_gruneisen_parameter": [[135, 1.6], [143, 1.6], [167, 1.4], [179, 0.88], [224, 1.92], [227, 1.32], [245, 1.66], [268, 2.09], [271, 1.36], [279, 1.59], [306, 1.59], [377, 1.35], [507, 1.51], [509, 1.19], [513, 1.38], [524, 1.32], [536, 1.33], [549, 1.09], [573, 0.99], [624, 1.53], [738, 1.08], [870, 1.19], [913, 1.17], [924, 1.32]]}, {"at": "q = (1/3, 1/6, 1/2)", "percent_of_zone": 44.4, "modes_as_cm-1_and_gruneisen_parameter": [[212, 1.4], [225, 1.07], [228, 0.63], [235, 1.37], [247, 1.11], [281, 1.19], [288, 1.57], [290, 1.53], [322, 1.85], [335, 1.74], [336, 1.92], [364, 1.51], [492, 1.44], [502, 1.35], [527, 0.92], [565, 1.15], [566, 1.15], [588, 1.54], [606, 1.15], [617, 1.53], [737, 1.08], [869, 1.18], [902, 1.11], [915, 1.21]]}, {"at": "q = (0, 1/2, 1/2)", "percent_of_zone": 11.1, "modes_as_cm-1_and_gruneisen_parameter": [[211, 1.62], [226, -3.15], [234, 1.6], [245, 2.05], [252, 1.45], [261, 0.99], [274, 1.67], [294, 1.67], [296, 2.05], [318, 2.0], [342, 1.73], [348, 1.26], [508, 1.32], [510, 1.29], [537, 1.01], [538, 1.25], [538, 1.65], [553, 0.96], [566, 0.88], [746, 1.06], [813, 1.06], [830, 1.24], [886, 1.31], [932, 1.4]]}, {"at": "q = (1/3, 1/2, 1/2)", "percent_of_zone": 22.2, "modes_as_cm-1_and_gruneisen_parameter": [[222, -0.65], [252, 1.15], [260, 1.27], [268, 0.54], [277, 1.38], [286, 0.94], [301, 1.65], [303, 1.63], [324, 1.62], [347, 1.32], [350, 2.04], [350, 1.93], [527, 1.53], [537, 0.89], [542, 1.01], [550, 1.11], [551, 1.2], [578, 1.23], [606, 0.9], [730, 1.0], [817, 1.19], [818, 1.11], [866, 1.13], [924, 1.31]]}]}, "measured": ["Measured: volume 8.83 Å³/atom (diffraction)."], "structure": {"cell": {"a": 2.971, "b": 2.923, "c": 8.041}, "sites": [["Cr", "1a", 0, 0, 0], ["Cr", "2r", 0, 0.5, 0.2988], ["Al", "1d", 0.5, 0, 0.5], ["B", "2s", 0.5, 0, 0.2226], ["B", "2t", 0.5, 0.5, 0.1075]], "relaxed_in": "r²SCAN", "starting_structure": "a measured one from the Crystallography Open Database"}, "ground_state": {"method": "r²SCAN", "program": "dft", "energy_above_hull_meV_per_atom": 0, "magnetic_order": "antiferromagnetic", "kind_of_order_is_decided_in_this_method": false}, "notes_on_the_results": {"notes": ["As a check, a set that samples the zone more coarsely (4 special wavevectors, in supercells of up to 32 atoms) gives a mean coefficient of 6.3 × 10⁻⁶/K and a mean Grüneisen parameter of 1.25, both at 300 K. Along an axis the two sets' coefficients differ by up to 0.8 × 10⁻⁶/K. Both sets were chosen from the lattice alone, since none of the learned potentials could guide the choice.", "In the coarser set of wavevectors, the Grüneisen parameters of the groups of modes differ by up to 0.03, and their mean frequencies by up to 2%.", "Modes with a negative Grüneisen parameter cancel 2% of what the rest adds to the mean coefficient. In the coarser set that share is 6%.", "In DFT the crystal has no imaginary mode at the wavevectors that were calculated for these numbers, at the volume that it has at rest. The electrons are smeared by 0.25 eV, which can hide an instability that comes from states near the Fermi level. But in the learned potential PET-OMat, which relaxes the structure in place of DFT, the crystal gives way to a deformation that keeps its symmetry. None of the distortions that DFT tried, which a separate search in learned potentials chose and which were frozen in with nothing relaxed, lowers its energy by as much as 0.3 meV per atom. If it has a very soft mode after all, so few wavevectors miss what that adds.", "A separate calculation of its harmonic spectrum, by frozen waves, found no imaginary mode at its own wavevectors.", "The remaining notes are on the crystal's structure and ground state.", "The magnetic order is undecided, since the lowest states are too close to rank with confidence.", "In its magnetic order, a distortion shifts atoms by up to 0.02 Å, which is averaged out in the structure that is given."]}, "run_times": {"this_property": ["The learned potential PET-OMat, relaxation and elastic constants (8 atoms): 15 s on 4 vCPUs (AMD EPYC).", "The learned potential PET-OMat, search for soft phonons and shears in small supercells, with nothing relaxed (16-atom unit cell, 15 irreducible q-points): 55 s on 4 vCPUs (AMD EPYC).", "The learned potential PET-MAD, search for soft phonons and shears in small supercells, with nothing relaxed (16-atom unit cell, 15 irreducible q-points): 64 s on 4 vCPUs (AMD EPYC).", "r²SCAN single point, 370 runs (spin-polarised): from 20 s (16 atoms, 594 k-points) to 5.2 min (48 atoms, 80 k-points) on 16 vCPUs, summing to 7.6 h.", "Together these used 122 vCPU-hours."]}}